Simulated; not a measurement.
{"formula": "CuAg2Au2Zn", "space_group": "Pmc2_1", "property": "relaxed structure and formation energy", "method": {"name": "r²SCAN", "program": "dft", "known_error": "On alloys and other crystals with few anions or none in our tests, it missed measured formation enthalpies by 0.05 eV per atom and volumes by 1.5% on average. Its competing phases and elements may have used any of our builds. Put on one zero, their energies agreed within 0.13 meV per atom in nine of ten, but about one magnetic run in fifty ended in another state."}, "notes": ["A learned potential took the relaxation's first steps, and DFT finished it. No distortion of lower symmetry was looked for, except any that an order of spins or orbitals brings, so the crystal may be unstable against one.", "The values with spin–orbit coupling rest on a further run, with no atom moved. All the others leave it out.", "The hull is built from a list of measured and predicted phases of these elements, in the same method. Most of those were relaxed by a learned potential and then loosely by DFT, which in a few left the potential's cell as it was.", "In our tests the cohesive energies of 22 transition metals missed by 0.4 eV per atom on average, and a compound carries its elements' errors in proportion.", "The states at the Fermi level are averaged over about 0.1 eV.", "A label such as Ag1 counts that element's sites, in the structure's order.", "The formation energy is relative to fcc Cu, fcc Ag, fcc Au and hcp Zn.", "Our list of phases has no other structure of this formula, so none was compared."], "values": {"formation_energy_eV_per_atom": -0.095, "energy_above_hull_meV_per_atom": 20, "cohesive_energy_eV_per_atom": 3.09, "band_gap_eV": 0.0, "states_at_fermi_level_per_eV_per_atom": 0.23, "unenhanced_sommerfeld_coefficient_mJ_per_K2_per_mol_of_atoms": 0.53, "density_g_per_cm3": 12.89, "volume_Å3_per_atom": 15.86, "magnetic_order": "none", "formation_energy_with_spin_orbit_eV_per_atom": -0.1, "band_gap_with_spin_orbit_eV": 0.0, "states_at_fermi_level_with_spin_orbit_per_eV_per_atom": 0.23, "dimensions_of_bonding": 3, "is_polar": true, "nearest_neighbours_Å": {"Au–Zn": 2.59, "Cu–Au": 2.68, "Cu–Ag": 2.76, "Ag–Ag": 2.83}, "neighbours": {"Cu": "5 Au (2 at 2.68 and 3 at 2.70 Å), 1 Ag at 2.76 Å, 4 Zn (2 at 2.79 and 2 at 2.82 Å) and 2 Cu at 2.83 Å [cuboctahedron]", "Ag1": "1 Cu at 2.76 Å, 2 Zn at 2.80 Å, 5 Au at 2.82 to 3.11 Å and 4 Ag (2 at 2.85 and 2 at 2.86 Å) [cuboctahedron]", "Ag2": "6 Ag (2 at 2.83, 2 at 2.85 and 2 at 2.86 Å), 1 Zn at 2.85 Å and 5 Au (2 at 2.89, 2 at 2.91 and 1 at 3.13 Å) [cuboctahedron]", "Au1": "2 Zn at 2.69 Å, 1 Cu at 2.70 Å, 7 Ag at 2.82 to 3.11 Å and 2 Au at 2.92 Å [cuboctahedron]", "Au2": "3 Zn (1 at 2.59, 1 at 2.81 and 1 at 2.87 Å), 4 Cu (2 at 2.68 and 2 at 2.70 Å), 3 Ag (2 at 2.85 and 1 at 3.13 Å) and 2 Au at 2.92 Å [cuboctahedron]", "Zn": "5 Au at 2.59 to 2.87 Å, 4 Cu (2 at 2.79 and 2 at 2.82 Å) and 3 Ag (2 at 2.80 and 1 at 2.85 Å) [cuboctahedron]"}, "shortest_distances_of_other_pairs_Å": {"Zn–Zn": 3.93}, "lowest_mixture_of_other_formulas": [{"formula": "AgAuZn", "space_group": "P6_3/mmc", "share_of_atoms": 0.333, "formation_energy_eV_per_atom": -0.169, "structure_is_by_analogy": true}, {"formula": "Ag3Au", "space_group": "Pm-3m", "share_of_atoms": 0.222, "formation_energy_eV_per_atom": -0.059, "structure_is_from": "the Materials Project"}, {"formula": "Cu3Au", "space_group": "Pm-3m", "share_of_atoms": 0.222, "formation_energy_eV_per_atom": -0.041, "structure_is_from": "the Materials Project"}, {"formula": "AgAu2Zn", "space_group": "P4/mmm", "share_of_atoms": 0.222, "formation_energy_eV_per_atom": -0.162, "structure_is_by_analogy": true}], "energy_above_that_mixture_meV_per_atom": 20}, "structure": {"cell": {"a": 3.927, "b": 8.563, "c": 5.659}, "sites": [["Cu", "2a", 0, -0.0012, 0], ["Ag", "2a", 0, 0.323, 0.4843], ["Ag", "2b", 0.5, 0.4989, 0.7344], ["Au", "2a", 0, 0.3143, 0.9826], ["Au", "2b", 0.5, 0.1362, 0.2515], ["Zn", "2b", 0.5, 0.1665, 0.7464]], "relaxed_in": "r²SCAN", "before_relaxation": {"source": "a calculated one from the Alexandria database", "space_group": "Pmc2_1", "cell": {"a": 3.901, "b": 8.82, "c": 5.762}, "sites": [["Cu", "2a", 0, 0.0002, 0], ["Ag", "2a", 0, 0.321, 0.4897], ["Ag", "2b", 0.5, 0.4981, 0.7403], ["Au", "2a", 0, 0.3152, 0.9888], ["Au", "2b", 0.5, 0.1361, 0.253], ["Zn", "2b", 0.5, 0.1639, 0.7496]]}}, "notes_on_the_results": {"notes": ["No lower state came from starting with parallel spins."]}, "run_times": {"relaxation_and_ground_state": ["The learned potential PET-MAD, first guess at the structure, which DFT may not use (12 atoms): 34 s on 4 vCPUs (Intel Xeon).", "r²SCAN single point, 5 runs (12 atoms): from 18 s (48 k-points, spin-polarised) to 57 s (432 k-points) on 4 vCPUs (AMD EPYC), summing to 2.8 min.", "r²SCAN relaxation, 2 runs (12 atoms): 19 s (210 k-points, 5 steps) and 48 s (432 k-points, 6 steps) on 16 vCPUs.", "r²SCAN single point with band energies (12 atoms, 240 k-points, bands at 215 k-points): 30 s on 16 vCPUs (AMD EPYC).", "r²SCAN single point with density of states (12 atoms, 108 k-points, 864-point k-mesh for the density of states): 19 s on 16 vCPUs (Intel Xeon).", "r²SCAN+SOC single point with density of states (12 atoms, 108 k-points, 864-point k-mesh for the density of states): 48 s on 16 vCPUs (AMD EPYC).", "Together these used 57 vCPU-minutes."]}}